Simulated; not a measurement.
{"subject": "Diffusion of one W adatom on one layer of pseudomorphic Nb on W(110)", "series": ["Adatoms on one layer of pseudomorphic Nb on W(110), in which the adatom changes", "W adatoms on W(110), with a pseudomorphic cap beneath them, in which the cap changes"], "substrate": "The cell has Nb₁₆W₄₈ and one adatom, in 10.95 × 10.95 Å at 109°, and is 22.2 Å high. It was cut from the bcc crystal (a = 3.162 Å in r²SCAN+rVV10), with close-packed rows along x, and its lowest 32 atoms are held. The added element's arrangement is a chosen model, begun on the sites that continue the metal's own stacking, and wasn't compared with others, such as mixed, clustered or misfitted ones. The clean slab was relaxed in each semilocal method, also from one random shake, which found nothing lower by over 0.02 eV. No other reconstruction was tried, whatever the real face does.", "method": {"r²SCAN+rVV10": "Plane-wave PAW in the DFT code, with a cutoff of 450 eV (the middle of a smooth one), 3 × 3 k-points centred on Γ, Gaussian smearing of 0.15 eV extrapolated to zero, and a dipole correction. Spin is collinear, with a free moment. Each site and saddle is converged to 0.03 eV/Å on DFT's own forces, and each saddle's DFT curvature along its path is negative or nearly zero, unless a doubt says otherwise. Forces had an SCF tolerance of 1e-6 eV an atom, which is looser than the default. Each energy had the default, and the program's search for lower electronic states.", "PBEsol": "Converged in the same way at its own lattice constant (-0.2%), with a cutoff of 420 eV. Its points began at r²SCAN+rVV10's, and it had no search of its own for other sites or paths.", "RPBE": "Converged in the same way at its own lattice constant (+1.1%), with a cutoff of 420 eV. Its points began at r²SCAN+rVV10's, and it had no search of its own for other sites or paths.", "search": "The learned potential PET-MAD-S v1.6.0 and then PET-OMat-S v1.0.0, corrected to this case's 15 r²SCAN+rVV10 points, proposed the structures. From 6 unlike places it found 1 site and traced 2 paths between sites, and 2 exchanges with one surface atom, of which DFT followed the lowest if it came within about 0.6 eV of the hops. Every energy here is DFT's, but which sites a saddle joins, and the stability of each point in other directions, rest on that corrected potential. An exchange that DFT didn't follow can still end far below the adatom's lowest site.", "left_out": "The energies have no zero-point or thermal part, and no spin–orbit coupling. The cell is neutral, and the surface has no defects but those named."}, "known_errors": ["No measurement on a strained, capped, alloyed or partly covered metal was compared. Against 87 measured barriers on flat faces, mostly of metals, r²SCAN+rVV10's median error is 26% (0.08 eV), more often too high than too low, which misses our mark of 20%. Between cases that share an adatom or a substrate and differ by over 0.1 eV, it has the right order in 169 of 186 pairs, with a mean error of 47% of the mean difference. The measurements have errors too, and those of different laboratories sometimes differ severalfold. On the 67 that all three have, the median errors are 25% in r²SCAN+rVV10, 26% in PBEsol and 19% in RPBE.", "Against 26 measured adsorption energies of metal atoms, nearly all on metals, r²SCAN+rVV10's median error is 26% (0.53 eV; always guessing the measured median gives 15%), and it binds too strongly in 21. That misses our mark of 10%.", "A harder search from other starts, begun on another potential, was made for 24 random cases of this sort. It changed none of 31 barriers by over 0.03 eV, and 2 more had a value in only one of the searches. Rearranged structures are only met by chance, and it met one over 0.1 eV below the usual search's lowest in 1 of those cases. In one its lowest site was 1.6 eV (20%) higher.", "In 15 random cases on flat metals, two more layers with a finer k-mesh and more vacuum changed barriers by a mean of 0.01 eV (2% of their mean size) and at most 0.03 eV, and adsorption energies by a mean of 0.04 eV (1% or less of their mean size) and at most 0.14 eV. In 1 case the larger cell gave no barrier. In one more the two cells' lowest sites were unlike structures, 2.8 eV apart.", "In 11 random cases on flat metals, a wider cell changed barriers by a mean of 0.01 eV (3% of their mean size) and at most 0.07 eV, and adsorption energies by a mean of 0.04 eV (1% of their mean size) and at most 0.11 eV. In one more the two cells' lowest sites were unlike structures, 1.1 eV apart."], "meanings": "An adsorption energy is from the clean slab and the free atom, and is negative where the atom binds. A barrier for hopping is the highest saddle on the lowest route that was found from the adatom's lowest site to a copy of it, less that site's energy. A structure counts as rearranged, and not as a site, if an atom of the slab has left its place, or if the adatom lies over 2 Å below where it would touch the slab from above (by covalent radii).", "energies_eV": {"barrier for hopping, in the easiest direction": {"r²SCAN+rVV10": 0.433, "PBEsol": 0.464, "RPBE": 0.433}, "adsorption energy": {"r²SCAN+rVV10": -5.464, "PBEsol": -6.32, "RPBE": -5.193}}, "agreement_between_methods": ["The barrier for hopping spans 0.031 eV among these 3 methods, or 7% of their mean size.", "The adsorption energy spans 1.127 eV among these 3 methods, or 20% of their mean size.", "They agree on the sign of each energy that more than one of them gives."], "rates_per_second": {"about": "At 25, 100, 250 and 400 °C, for crossing one copy of that saddle from the site that its barrier counts from, by transition-state theory with no tunnelling or recrossing. Every method takes r²SCAN+rVV10's prefactors, which treat the adatom alone, on a held slab, as a quantum harmonic oscillator. The prefactors haven't been checked against measurements, and an error of 0.1 eV in a barrier changes a rate 49-fold at 25 °C and 5.6-fold at 400 °C.", "hopping, in the easiest direction": {"prefactor": "1.5e12, 1.5e12, 1.5e12, 1.5e12 (from vibrations of 1.5, 2.5 and 4.5 THz at the site, and 2.6 and 4.5 THz across the saddle)", "r²SCAN+rVV10": "7.1e4, 2.1e6, 9.9e7, 8.4e8", "PBEsol": "2.1e4, 8.0e5, 5.0e7, 4.9e8", "RPBE": "7.1e4, 2.1e6, 9.9e7, 8.4e8", "fastest_over_slowest": "3.3, 2.6, 2, 1.7"}}, "routes_in_r²SCAN+rVV10": {"barrier for hopping, in the easiest direction": "Routes of this height span the whole plane. On the corrected potential one of them has 1 move, of 2.7 Å, and advances by (-2.7, 0.0) Å."}, "sites_and_saddles_in_r²SCAN+rVV10": {"lowest site": {"place": "a long bridge (the lattice's own site)", "nearest_neighbours_A": "2 Nb at 2.50, 2 Nb at 2.89", "height_over_the_clean_slab's_outermost_atom_A": 1.91, "most_displaced_atom_of_the_slab": "Nb, by 0.08 Å", "adatom's_Bader_charge_e": -0.63, "adatom's_Hirshfeld_moment_muB": 1.07, "cell's_moment_muB": 1.12, "change_in_the_work_function_eV": -0.34, "atoms_around_the_adatom_A": "W 0.00 0.00 0.00; Nb -0.92 -1.30 -1.93; Nb 0.92 1.30 -1.93; Nb 1.83 -1.29 -1.83; Nb -1.83 1.29 -1.83; W 0.00 0.00 -4.19"}, "saddle of the hop": {"energy_over_the_lowest_site_eV": 0.433, "place": "a short bridge", "nearest_neighbours_A": "2 Nb at 2.43", "height_over_the_clean_slab's_outermost_atom_A": 1.89, "most_displaced_atom_of_the_slab": "Nb, by 0.12 Å", "adatom's_Bader_charge_e": -0.59, "adatom's_Hirshfeld_moment_muB": 0.35, "cell's_moment_muB": 0.17, "change_in_the_work_function_eV": -0.25, "adatom's_rough_share_of_the_motion_along_the_path": 0.93, "atoms_around_the_adatom_A": "W 0.00 0.00 0.00; Nb -1.46 -0.01 -1.94; Nb 1.46 0.00 -1.94; Nb 0.41 2.51 -1.81; Nb -0.41 -2.51 -1.81; Nb -2.33 2.60 -1.86; Nb 2.33 -2.61 -1.86"}}, "clean_surface": {"work_function_eV": {"r²SCAN+rVV10": 4.7, "PBEsol": 4.6, "RPBE": 4.36}, "top_layer's_d_band_centre_from_the_Fermi_level_eV": {"r²SCAN+rVV10": {"Nb": 0.77}}}, "free_atom": {"moment_muB": {"r²SCAN+rVV10": 6.0, "PBEsol": 6.0, "RPBE": 6.0}, "note": "Each is that method's lowest state, while the real atom has 4 unpaired electrons (by ASE's table)."}, "notes_on_the_results": {"doubts": ["The methods give the adatom unlike spins at its lowest site, with 1.1 μB in r²SCAN+rVV10, 0.0 μB in PBEsol and 0.0 μB in RPBE."]}, "run_times": ["r²SCAN+rVV10 relaxation of a bulk metal in the DFT code (1 atoms): 9 s on 8 vCPUs (AMD EPYC).", "r²SCAN+rVV10 relaxation of a clean slab (64 atoms): 534 s on 16 vCPUs (AMD EPYC).", "search for sites and paths on the learned potential PET-MAD-S v1.6.0 (65 atoms): 203 s on 8 vCPUs (AMD EPYC).", "r²SCAN+rVV10 single points that steer the search in the DFT code, 3 runs (65 atoms): 167 to 352 s each on 16 vCPUs (AMD EPYC, Intel Xeon, Intel Xeon 6975P-C).", "search for sites and paths on the learned potential PET-OMat-S v1.0.0, corrected to the DFT points so far, 2 runs (65 atoms): 124 to 264 s each on 8 vCPUs (AMD EPYC, Intel Xeon).", "r²SCAN+rVV10 points that settle a minimum, and its search for lower states, in the DFT code (65 atoms): 1,704 s on 16 vCPUs (Intel Xeon Platinum 8488C).", "r²SCAN+rVV10 points that settle a saddle, and its search for lower states, in the DFT code (65 atoms): 1,422 s on 16 vCPUs (AMD EPYC).", "r²SCAN+rVV10 single point of a clean slab, with the search for lower states, in the DFT code (64 atoms): 1,293 s on 16 vCPUs (Intel Xeon).", "r²SCAN+rVV10 states of a free atom in the DFT code (1 atoms): 31 s on 8 vCPUs (AMD EPYC).", "r²SCAN+rVV10 single points for the adatom's vibrations in the DFT code, 2 runs (65 atoms): 830 to 1,620 s each on 16 vCPUs (Intel Xeon, Intel Xeon 6975P-C).", "PBEsol relaxation of a bulk metal in the DFT code (1 atoms): 8 s on 8 vCPUs (AMD EPYC).", "PBEsol relaxation of a clean slab, 2 runs (64 atoms): 19 to 190 s each on 16 vCPUs (AMD EPYC).", "PBEsol single point of a clean slab, with the search for lower states, in the DFT code (64 atoms): 355 s on 16 vCPUs (Intel Xeon).", "PBEsol states of a free atom in the DFT code (1 atoms): 13 s on 8 vCPUs (AMD EPYC).", "PBEsol points that settle a minimum, and its search for lower states, in the DFT code (65 atoms): 613 s on 16 vCPUs (Intel Xeon 6975P-C).", "PBEsol points that settle a saddle, and its search for lower states, in the DFT code (65 atoms): 607 s on 16 vCPUs (AMD EPYC).", "RPBE relaxation of a bulk metal in the DFT code (1 atoms): 7 s on 8 vCPUs (AMD EPYC).", "RPBE relaxation of a clean slab, 2 runs (64 atoms): 19 to 209 s each on 16 vCPUs (AMD EPYC).", "RPBE single point of a clean slab, with the search for lower states, in the DFT code (64 atoms): 625 s on 16 vCPUs (Intel Xeon).", "RPBE states of a free atom in the DFT code (1 atoms): 13 s on 8 vCPUs (AMD EPYC).", "RPBE points that settle a minimum, and its search for lower states, in the DFT code (65 atoms): 1,165 s on 16 vCPUs (Intel Xeon).", "RPBE points that settle a saddle, and its search for lower states, in the DFT code (65 atoms): 602 s on 16 vCPUs (Intel Xeon)."]}